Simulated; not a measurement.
{"formula": "Ba2HgAsP", "space_group": "Cmc2_1", "property": "effective masses", "method": {"name": "r²SCAN+rVV10 without spin–orbit coupling or phonons, as the bare bands' conductivity masses, averaged over each edge's carriers at 300 K", "program": "The DFT code and BoltzTraP2 26.3.1"}, "notes": ["A carrier's mass is the harmonic mean over directions.", "The distance to the next band is the least at one k-point, among the states within 0.1 eV of the edge.", "Spin–orbit coupling on its heavy atoms can change the masses markedly."], "caution": "Some of these results are doubtful; see the notes after them.", "values": {"electron_mass_mₑ": 0.2, "electron_masses_by_direction_mₑ": {"along b": 0.15, "along c": 0.23, "along a": 0.25}, "electron_density_of_states_mass_mₑ": 0.18, "effective_density_of_conduction_states_at_300_K_per_cm3": 2e+18, "conduction_bottom_at": "Γ", "distance_to_the_next_conduction_band_eV": 0.76, "hole_mass_mₑ": 0.42, "hole_masses_by_direction_mₑ": {"along a": 0.2, "along b": 0.8, "along c": 1.1}, "hole_density_of_states_mass_mₑ": 0.51, "effective_density_of_valence_states_at_300_K_per_cm3": 9e+18, "valence_top_at": "Γ", "distance_to_the_next_valence_band_eV": 0.14}, "structure": {"cell": {"a": 4.525, "b": 17.127, "c": 8.048}, "sites": [["Ba", "4a", 0, 0.0377, 0], ["Ba", "4a", 0, 0.2082, 0.3492], ["Hg", "4a", 0, 0.4012, 0.1507], ["As", "4a", 0, 0.4357, 0.7989], ["P", "4a", 0, 0.1704, 0.7331]], "relaxed_in": "r²SCAN+rVV10", "starting_structure": "a calculated one from the Open Quantum Materials Database"}, "ground_state": {"method": "r²SCAN+rVV10", "program": "dft", "energy_above_hull_meV_per_atom": 4, "magnetic_order": "none"}, "notes_on_the_results": {"notes": ["The gap of these bands, 0.39 eV, is well under HSE06's with spin–orbit coupling, 0.70, so a light band's mass is probably too light.", "The remaining notes are on the crystal's structure and ground state.", "In r²SCAN+rVV10, a gap as narrow as this crystal's is often half the real one, or less."], "on_the_method": {"known_error": "These bands' gap is far from HSE06's, which our tests don't cover, and a light band's mass can then be off by a factor of two or more."}}, "run_times": {"this_property": ["r²SCAN+rVV10 single point with band energies, 6 runs (10 atoms, 80 k-points): from 6 s (bands at 40 k-points) to 23 s (bands at 320 k-points) on 16 vCPUs, summing to 86 s.", "BoltzTraP2, band interpolation and Boltzmann transport (10 atoms, 6 bands, 337 irreducible k-points): 7 s on 4 vCPUs (AMD EPYC).", "Together these used 23 vCPU-minutes."]}}